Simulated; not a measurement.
{"formula": "Y3Mg3PdCuAu", "space_group": "P-6", "property": "electric field gradients and quadrupole couplings", "method": {"name": "r²SCAN", "program": "our DFT code", "known_error": "These runs use's own PAW data, which differ from the ground state's."}, "notes": ["The gradients are for atoms at rest. Vzz is the tensor's principal value of largest size. A coupling is the size of eQVzz/h, for the isotope's tabulated quadrupole moment Q (Stone, IAEA, INDC(NDS)-0833, 2021).", "Spin–orbit coupling is left out, which can move the gradients at and beside Au. In our tests it moved some heavy elements' by next to nothing, and Bi's in Bi₂Se₃ by over half."], "caution": "Some of these results are doubtful; see the notes after them.", "structure": {"cell": {"a": 7.593, "c": 3.941}, "sites": [["Y", "3j", 0.3266, 0.0771, 0], ["Mg", "3k", 0.0921, 0.665, 0.5], ["Pd", "1b", 0, 0, 0.5], ["Cu", "1c", "1/3", "2/3", 0], ["Au", "1f", "2/3", "1/3", 0.5]], "relaxed_in": "r²SCAN", "starting_structure": "a calculated one from the Open Quantum Materials Database"}, "values": {"sites": {"Y": {"Vzz_1e21_V_per_m2": 3.55, "asymmetry": 0.09}, "Mg": {"Vzz_1e21_V_per_m2": -0.27, "asymmetry": 0.67, "isotope": "25Mg", "quadrupole_coupling_size_MHz": 1.29, "highest_NQR_line_MHz": 0.361}, "Pd": {"Vzz_1e21_V_per_m2": 9.2, "asymmetry": 0.0, "isotope": "105Pd", "quadrupole_coupling_size_MHz": 147, "highest_NQR_line_MHz": 44.0}, "Cu": {"Vzz_1e21_V_per_m2": 0.69, "asymmetry": 0.0, "isotope": "63Cu", "quadrupole_coupling_size_MHz": 3.68, "highest_NQR_line_MHz": 1.84}, "Au": {"Vzz_1e21_V_per_m2": 21.0, "asymmetry": 0.0, "Vzz_axis": "along c", "isotope": "197Au", "quadrupole_coupling_size_MHz": 278, "highest_NQR_line_MHz": 139}}}, "ground_state": {"method": "r²SCAN", "program": "our DFT code", "energy_above_hull_meV_per_atom": 1, "magnetic_order": "none"}, "notes_on_the_results": {"notes": ["By Löwdin's projections in our DFT code, Au's d orbitals hold 9.62 electrons, and dxy + dx²−y² − (dxz + dyz)/2 − dz² is +0.01, with z along the axis of Vzz. These counts move charge from anions to cations, so they compare only between sites with like neighbours, and to about 0.03 electron. A positive imbalance makes Vzz more positive, but uneven p orbitals, which aren't counted, often outweigh it.", "The gradient at Pd is what is left of large parts that cancel. In our repeats of gradients over 0.3 × 10²¹ V/m² that passed our other checks, our DFT code's and VASP's sizes differed by over a quarter at 3 of 36 sites of Pd.", "The gradient at Au is less sure than the known error says. Those of linear gold(I) were 11 to 38% too small, and those of square-planar gold(III) up to 1.9 mm/s off, most of all where the measured one is near zero.", "At Y, Mg, Pd and Cu, a coarser mesh of k-points may change the gradient by up to a quarter, or by 0.04 × 10²¹ V/m² where it is small."]}, "run_times": {"this_property": ["Our DFT code, r²SCAN single point with electric field gradients (9 atoms, 2,541 k-points): 3.1 min on 4 vCPUs (Intel Xeon).", "Our DFT code, r²SCAN single point with electric field gradients on a coarser k-mesh as a check (9 atoms, 1,200 k-points): 36 s on 4 vCPUs (Intel Xeon).", "Our DFT code, r²SCAN single point (9 atoms, 588 k-points): 40 s on 4 vCPUs (AMD EPYC).", "Together these used 18 vCPU-minutes."]}}